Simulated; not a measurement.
{"formula": "CaZn(SO4)2", "space_group": "P-3", "property": "electric field gradients and quadrupole couplings", "method": {"name": "r²SCAN", "program": "dft", "known_error": "In our tests on 74 crystals, 83 quadrupole couplings of various elements lay typically 10% from the measured ones, and within 25% four times in five, though small ones can be far off."}, "notes": ["The gradients are for atoms at rest. Vzz is the tensor's principal value of largest size. A coupling is the size of eQVzz/h, for the isotope's tabulated quadrupole moment Q (Stone, IAEA, INDC(NDS)-0833, 2021). A site's number counts its element's sites in the structure's order.", "The remaining notes are on the crystal's structure and ground state.", "The gap in r²SCAN is typically 20 to 30% too narrow, by our tests."], "structure": {"cell": {"a": 4.957, "c": 6.814}, "sites": [["Ca", "1a", 0, 0, 0], ["Zn", "1b", 0, 0, 0.5], ["S", "2d", "1/3", "2/3", 0.2319], ["O", "2d", "1/3", "2/3", 0.0161], ["O", "6g", 0.1015, 0.3505, 0.3002]], "relaxed_in": "r²SCAN", "starting_structure": "a calculated one from the Alexandria database"}, "values": {"sites": {"Ca": {"Vzz_1e21_V_per_m2": -2.58, "asymmetry": 0.0, "isotope": "43Ca", "quadrupole_coupling_size_MHz": 2.54, "highest_NQR_line_MHz": 0.545}, "Zn": {"Vzz_1e21_V_per_m2": -1.36, "asymmetry": 0.0, "Vzz_axis": "along c", "isotope": "67Zn", "quadrupole_coupling_size_MHz": 4.01, "highest_NQR_line_MHz": 1.2}, "S": {"Vzz_1e21_V_per_m2": -1.51, "asymmetry": 0.0, "isotope": "33S", "quadrupole_coupling_size_MHz": 2.53, "highest_NQR_line_MHz": 1.27}, "O1": {"Vzz_1e21_V_per_m2": 12.7, "asymmetry": 0.0, "isotope": "17O", "quadrupole_coupling_size_MHz": 7.86, "highest_NQR_line_MHz": 2.36}, "O2": {"Vzz_1e21_V_per_m2": 14.1, "asymmetry": 0.17, "isotope": "17O", "quadrupole_coupling_size_MHz": 8.72, "highest_NQR_line_MHz": 2.6}}}, "ground_state": {"method": "r²SCAN", "program": "dft", "energy_above_hull_meV_per_atom": 55, "magnetic_order": "none"}, "run_times": {"this_property": ["r²SCAN single point with electric field gradients (12 atoms, 288 k-points): 10 s on 4 vCPUs (AMD EPYC)."]}}